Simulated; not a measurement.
{"formula": "NH4InI3", "space_group": "Pmm2", "property": "relaxed structure and formation energy", "method": {"name": "r²SCAN+rVV10", "program": "dft"}, "notes": ["The values with spin–orbit coupling rest on a further run, with no atom moved. All the others leave it out.", "The hull is built from a list of measured and predicted phases of these elements, in the same method. Most of those were relaxed by a learned potential and then loosely by DFT, which in a few left the potential's cell as it was.", "The states at the Fermi level are averaged over about 0.1 eV.", "The formation energy leaves out zero-point energy, which matters with so much hydrogen, and in our tests those of compounds rich in N–H bonds lay 0.06 to 0.19 eV per atom below their measured enthalpies.", "A label such as H1 counts that element's sites, in the structure's order.", "Our list of phases has no other structure of this formula, so none was compared."], "caution": "Some of these results are doubtful; see the notes after them.", "values": {"formation_energy_eV_per_atom": -0.485, "energy_above_hull_meV_per_atom": 44, "cohesive_energy_eV_per_atom": 2.83, "band_gap_eV": 0.0, "states_at_fermi_level_per_eV_per_atom": 0.11, "unenhanced_sommerfeld_coefficient_mJ_per_K2_per_mol_of_atoms": 0.27, "density_g_per_cm3": 3.89, "volume_Å3_per_atom": 24.36, "magnetic_order": "none", "formation_energy_with_spin_orbit_eV_per_atom": -0.478, "band_gap_with_spin_orbit_eV": 0.0, "states_at_fermi_level_with_spin_orbit_per_eV_per_atom": 0.11, "dimensions_of_bonding": 3, "is_polar": true, "nearest_neighbours_Å": {"N–H": 1.02, "H–I": 2.73, "In–I": 2.98}, "neighbours": {"N": "4 H (2 at 1.02 and 2 at 1.03 Å)", "H1": "1 N at 1.03 Å, facing 1 I at 2.73 Å (N–H···I 178°)", "H2": "1 N at 1.02 Å, facing 1 I at 3.71 Å (N–H···I 162°, beyond van der Waals contact)", "In": "6 I at 2.98 to 3.06 Å [InI₆ octahedron]", "I1 and I3": "2 In at 2.98 to 3.01 Å (179 to 180° apart)", "I2": "2 H at 2.73 Å (bonded to other atoms) and 2 In at 3.06 Å (In–I–In 175°)"}, "lowest_mixture_of_other_formulas": [{"formula": "NH4I", "space_group": "P4/nmm", "share_of_atoms": 0.667, "formation_energy_eV_per_atom": -0.499, "structure_is_from": "the Materials Project"}, {"formula": "In2I3", "space_group": "P2_12_12_1", "share_of_atoms": 0.185, "formation_energy_eV_per_atom": -0.566, "structure_is_by_analogy": true}, {"formula": "InI3", "space_group": "C2/m", "share_of_atoms": 0.148, "formation_energy_eV_per_atom": -0.614, "structure_is_by_analogy": true}], "energy_above_that_mixture_meV_per_atom": 44}, "structure": {"cell": {"a": 5.992, "b": 6.109, "c": 5.991}, "sites": [["N", "1a", 0, 0, 0], ["H", "2e", 0.1405, 0, 0.1002], ["H", "2g", 0, 0.1374, 0.9024], ["In", "1d", 0.5, 0.5, 0.4017], ["I", "1b", 0, 0.5, 0.4057], ["I", "1c", 0.5, 0, 0.3805], ["I", "1d", 0.5, 0.5, 0.899]], "relaxed_in": "r²SCAN+rVV10", "before_relaxation": {"source": "a calculated one from the Alexandria database", "space_group": "P1", "cell": {"a": 5.877, "b": 6.273, "c": 7.923, "alpha": 91.22, "beta": 106.54, "gamma": 90.04}, "sites": [["N", "1a", 0, 0, 0], ["H", "1a", 0.178, 0.0016, 0.0737], ["H", "1a", 0.8951, 0.0018, 0.0866], ["H", "1a", 0.9613, 0.8618, 0.9218], ["H", "1a", 0.9618, 0.1346, 0.9226], ["In", "1a", 0.6561, 0.4864, 0.3823], ["I", "1a", 0.1267, 0.5098, 0.3064], ["I", "1a", 0.6129, 0.0017, 0.2834], ["I", "1a", 0.8015, 0.4936, 0.7654]]}}, "notes_on_the_results": {"notes": ["DFT reaches this structure both by itself and after a learned potential has taken the relaxation's first steps. No distortion of lower symmetry was looked for, except any that an order of spins or orbitals brings, so the crystal may be unstable against one.", "The crystal's relaxation began in space group P1 with 9 atoms in the primitive cell, and ended within 0.03 Å of the higher symmetry of space group Pmm2.", "Through its 6 I, In shares corners with 6 In (In–I–In 175 to 180°). That count leaves out N.", "The crystal's strongest bonds, judged by their lengths, formed layers before its relaxation, and now form a three-dimensional network. A bond that joins them, In–I, has shortened from 5.20 to 3.01 Å.", "The formation energy is relative to N₂ molecules, H₂ molecules, fcc In and solid I₂.", "No moments survive from a start with parallel spins.", "In our runs, under 1% of the halogen-rich crystals that began from a measured structure were metals without moments. So the real crystal may distort, split its valences or take moments, and have a gap, though HSE06 seldom opened one in such a metal's own structure."], "on_the_method": {"known_error": "On compounds with a large volume per atom in our tests, it missed measured formation enthalpies by 0.06 eV per atom and volumes by 1.7% on average. Its competing phases and elements may have used any of our builds. Put on one zero, their energies agreed within 0.13 meV per atom in nine of ten, but about one magnetic run in fifty ended in another state."}}, "run_times": {"relaxation_and_ground_state": ["The learned potential PET-MAD, first guess at the structure, which DFT may not use (9 atoms): 13 s on 4 vCPUs (AMD EPYC).", "r²SCAN+rVV10 single point, 2 runs (9 atoms, spin-polarised): 10 s (90 k-points, light settings) and 14 s (48 k-points) on 16 vCPUs (Intel Xeon).", "r²SCAN+rVV10 single point, 2 runs (9 atoms): 20 s (90 k-points, light settings) and 39 s (36 k-points, spin-polarised) on 4 vCPUs (Intel Xeon).", "r²SCAN+rVV10 relaxation, 6 runs (9 atoms): from 7 s (90 k-points, 2 steps) to 50 s (144 k-points, 14 steps) on 16 vCPUs (Intel Xeon), summing to 3.3 min.", "r²SCAN+rVV10 single point with band energies (9 atoms, 200 k-points, bands at 482 k-points): 16 s on 16 vCPUs (AMD EPYC).", "r²SCAN+rVV10 single point with density of states (9 atoms, 90 k-points, 720-point k-mesh for the density of states): 12 s on 16 vCPUs (Intel Xeon).", "r²SCAN+rVV10+SOC single point with density of states (9 atoms, 90 k-points, 720-point k-mesh for the density of states): 68 s on 16 vCPUs (Intel Xeon).", "Together these used 90 vCPU-minutes."]}}